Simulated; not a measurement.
{"material": "I4₁/amd TiO₂(112) on Fm-3m Al(100)", "what": "A dielectric film's permittivity, and the inverse capacitance of its ideal interface, calculated in r²SCAN+rVV10", "check_against_measurements": "The interface capacitance from this method failed its check against measurements, so it is only an ideal, abrupt interface's and shouldn't be taken for a real device's. On six measured capacitors it did worse than guessing, being about 60 m²/F too low for two of amorphous Al₂O₃, for which sapphire stood in, and from 7 too low to 9 too high for the others. The permittivities were far better than guessing, but also missed the bars that were set beforehand: the static one through a few crystals with soft modes, and the electronic one narrowly.", "cell": {"method": "Both lattices are from r²SCAN+rVV10 in VASP, and the electrode is strained to fit the film. This is the pair's smallest fit, whose faces needn't be those that would grow. The learned potential PET-MAD, with D3's dispersion, relaxed 32 placings and chose the endings and how the two lie. r²SCAN+rVV10 in our DFT code then relaxed the stack to 0.01 eV/Å, within any symmetry that it nearly had, and with the electrode's last 3 Å held where that potential left it. The DFT runs have no spin. It wasn't searched for unstable modes, and nothing tests whether the two would react.", "film": {"bulk_lattice_lengths_A": [3.785, 3.785, 9.516], "atoms": 60, "thickness_between_outer_atoms_A": 22.8, "plane_at_the_interface_before_relaxing": "2 O"}, "electrode": {"bulk_lattice_lengths_A": [3.978, 3.978, 3.978], "atoms": 20, "thickness_between_outer_atoms_A": 8.6, "plane_at_the_interface_before_relaxing": "4 Al", "strain_in_the_plane": "−2.9% and −4.8%"}, "shortest_distance_across": "1.80 Å, from the electrode's Al to the film's O"}, "with_frozen_ions": {"method": "r²SCAN+rVV10, with electrons and then holes drawn in by a charged sheet over the film. The ions are frozen.", "program": "our DFT code", "no_value": "The gate changed the filling of the film's own levels by more than our limit, which is 2% of the added carriers, with both electrons and holes. That says nothing of a real stack's leakage, since this functional's gaps are too narrow and the levels may belong to the film's cut faces."}, "bulk_crystal": {"method": "The dielectric response of the film's bulk crystal in r²SCAN+rVV10, along the film's normal, at 0 K and in a fixed cell", "program": "our DFT code", "known_error": "Against measurements, the electronic value was 5% too high on average (41 crystals). The static one was a median of 5% off (43), but up to 60% too high where a mode is soft, and over three times too high in rutile.", "pressure_at_this_lattice_GPa": -1.0, "static_permittivity": 50.9, "electronic_permittivity": 6.07}, "structure": {"about": "As relaxed above. The first 60 atoms are the film's.", "cell_in_the_plane_A": [[5.353, 0.0], [0.0, 5.459]], "symbols": "O O Ti Ti O O O O Ti Ti O O O O Ti Ti O O O O Ti Ti O O O O Ti Ti O O O O Ti Ti O O O O Ti Ti O O O O Ti Ti O O O O Ti Ti O O O O Ti Ti O O Al Al Al Al Al Al Al Al Al Al Al Al Al Al Al Al Al Al Al Al", "positions_A": "4.11 2.03 39.09; 5.26 4.76 39.09; 4.22 3.55 38.11; 5.15 0.82 38.11; 0.04 2.71 37.08; 3.98 -0.02 37.08; 1.36 0.63 36.88; 2.66 3.36 36.88; 1.43 2.29 35.83; 2.59 5.02 35.83; 2.69 1.29 34.86; 1.33 4.02 34.86; 3.99 4.67 34.48; 0.03 1.94 34.48; 4.06 0.93 33.52; 5.31 3.66 33.52; 5.36 5.39 32.54; 4.01 2.66 32.54; 1.33 3.35 32.16; 2.68 0.62 32.16; 1.36 5.07 31.20; 2.65 2.34 31.20; 2.68 4.07 30.22; 1.33 1.34 30.22; 4.01 2.03 29.84; 5.36 4.76 29.84; 4.03 3.76 28.88; 5.34 1.03 28.88; 5.36 2.75 27.90; 4.01 0.02 27.90; 1.34 0.71 27.51; 2.68 3.44 27.51; 1.35 2.44 26.57; 2.67 5.17 26.57; 2.68 1.44 25.57; 1.33 4.16 25.57; 4.01 4.85 25.18; 5.36 2.12 25.18; 4.03 1.12 24.25; 5.34 3.85 24.25; 5.35 0.11 23.24; 4.02 2.84 23.24; 1.33 3.52 22.86; 2.68 0.79 22.86; 1.36 5.26 21.94; 2.66 2.53 21.94; 2.70 4.25 20.92; 1.31 1.52 20.92; 3.99 2.15 20.51; 0.03 4.88 20.51; 4.05 3.90 19.63; 5.32 1.17 19.63; 5.29 2.83 18.50; 4.08 0.10 18.50; 1.35 0.82 18.25; 2.66 3.55 18.25; 1.42 2.63 17.35; 2.60 5.36 17.35; 2.72 1.50 16.30; 1.29 4.23 16.30; 0.67 1.62 6.00; 2.01 0.26 8.09; 0.69 1.62 10.15; 2.00 0.25 12.35; 0.42 1.61 14.17; 3.35 1.62 6.00; 4.68 0.26 8.09; 3.34 1.62 10.19; 4.68 0.26 12.17; 3.15 1.60 14.55; 0.67 4.35 6.00; 2.01 2.99 8.09; 0.67 4.35 10.19; 2.01 2.98 12.35; 0.87 4.33 14.55; 3.35 4.35 6.00; 4.68 2.99 8.09; 3.33 4.35 10.15; 4.69 2.99 12.17; 3.59 4.34 14.17"}, "run_times": ["structure search with the learned potential PET-MAD and D3 (80 atoms): 181 s on 16 vCPUs (AMD EPYC).", "r²SCAN+rVV10 relaxation of the stack in our DFT code (80 atoms): 173 s on 16 vCPUs (Intel Xeon).", "r²SCAN+rVV10 gating of the stack with frozen ions in our DFT code, 2 runs (80 atoms): 207 to 226 s each on 16 vCPUs (AMD EPYC).", "r²SCAN+rVV10 dielectric response of the bulk crystal in our DFT code (6 atoms): 31 s on 16 vCPUs (AMD EPYC)."]}